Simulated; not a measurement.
{"formula": "Ca4O3(OH)2", "space_group": "P-3m1", "property": "effective masses", "method": {"name": "r²SCAN+rVV10 without spin–orbit coupling or phonons, as the bare bands' conductivity masses, averaged over each edge's carriers at 300 K", "program": "The DFT code and BoltzTraP2 26.3.1", "known_error": "In our tests against HSE06 with spin–orbit coupling, r²SCAN's mean masses were 8% off for the electrons of 12 semiconductors and 13% off for the holes of nine, which were mostly too light."}, "notes": ["A carrier's mass is the harmonic mean over directions.", "The distance to the next band is the least at one k-point, among the states within 0.1 eV of the edge.", "The remaining notes are on the crystal's structure and ground state.", "The gap in r²SCAN+rVV10 is typically 20 to 30% too narrow, by our tests."], "values": {"electron_mass_mₑ": 0.91, "electron_masses_by_direction_mₑ": {"in the ab plane": 0.67, "along c": 3.4}, "electron_density_of_states_mass_mₑ": 2.2, "effective_density_of_conduction_states_at_300_K_per_cm3": 8.3e+19, "conduction_bottom_at": "M", "distance_to_the_next_conduction_band_eV": 0.76, "hole_mass_mₑ": 2.5, "hole_masses_by_direction_mₑ": {"in the ab plane": 1.7, "along c": 38}, "hole_density_of_states_mass_mₑ": 4.1, "effective_density_of_valence_states_at_300_K_per_cm3": 2.1e+20, "valence_top_at": "Γ", "distance_to_the_next_valence_band_eV": 0.0}, "structure": {"cell": {"a": 3.429, "c": 13.079}, "sites": [["Ca", "2c", 0, 0, 0.3146], ["Ca", "2d", "1/3", "2/3", 0.1046], ["O", "1a", 0, 0, 0], ["O", "2d", "1/3", "2/3", 0.4058], ["O", "2d", "1/3", "2/3", 0.7907], ["H", "2d", "1/3", "2/3", 0.4795]], "relaxed_in": "r²SCAN+rVV10", "starting_structure": "a calculated one, made by putting other elements into a structure from the Materials Project or the Crystallography Open Database and relaxing it with the learned potential PET-OMat"}, "ground_state": {"method": "r²SCAN+rVV10", "program": "dft", "energy_above_hull_meV_per_atom": 11, "magnetic_order": "none"}, "notes_on_the_results": {"notes": ["Two bands meet at the valence top, to within 5 meV."]}, "run_times": {"this_property": ["r²SCAN+rVV10 single point with band energies (11 atoms, 98 k-points, bands at 69 k-points): 14 s on 4 vCPUs (Intel Xeon).", "r²SCAN+rVV10 single point with band energies, 4 runs (11 atoms, 98 k-points): from 6 s (bands at 219 k-points) to 7 s (bands at 172 k-points) on 16 vCPUs, summing to 25 s.", "BoltzTraP2, band interpolation and Boltzmann transport (11 atoms, 6 bands, 420 irreducible k-points): 12 s on 4 vCPUs (Intel Xeon).", "Together these used 8.4 vCPU-minutes."]}}